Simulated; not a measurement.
{"formula": "Ca6RuO8", "space_group": "Fm-3m", "property": "band gap", "method": {"name": "HSE06, without phonons or spin–orbit coupling", "program": "dft", "known_error": "In our one test on a magnet of a 4d or 5d metal HSE06's gap was about 2 eV wider than the measured one, and in 44 magnetic insulators of 3d metals it missed by 0.7 eV on average."}, "notes": ["Whether the gap is direct is judged in the zone of the magnetic cell, which is twice as large as the crystal's primitive cell and folds its bands.", "The remaining notes are on the crystal's structure and ground state.", "r²SCAN can choose the wrong magnetic order, or give one to a crystal that really has none."], "caution": "Some of these results are doubtful; see the notes after them.", "values": {"band_gap_eV": 2.07, "gap_type": "indirect", "least_direct_gap_eV": 2.15}, "structure": {"cell": {"a": 9.432}, "sites": [["Ca", "24d", 0, 0.25, 0.25], ["Ru", "4a", 0, 0, 0], ["O", "8c", 0.25, 0.25, 0.25], ["O", "24e", 0.2182, 0, 0]], "relaxed_in": "r²SCAN", "starting_structure": "a calculated one, made by putting other elements into a structure from the Materials Project or the Crystallography Open Database and relaxing it with the learned potential PET-OMat"}, "ground_state": {"method": "r²SCAN", "program": "dft", "energy_above_hull_meV_per_atom": 10, "band_gap_eV": 0.49, "magnetic_order": "antiferromagnetic"}, "notes_on_the_results": {"notes": ["HSE06 can hold up moments and open a false gap in a compound of a 4d or 5d metal that is really a metal, as many ruthenates and molybdates are.", "The remaining notes are on the crystal's structure and ground state.", "In its magnetic order, a distortion strains the crystal by up to 0.5% and shifts atoms by up to 0.05 Å, which is averaged out in the structure that is given.", "The ground state leaves out spin–orbit coupling, which is strong on Ru, and can change or remove the moments, and with them the order and any gap."]}, "run_times": {"this_property": ["HSE06 single point with band energies (30 atoms, 3×3×3 k-mesh, bands at 3 k-points, spin-polarised): 4.7 min on 16 vCPUs (AMD EPYC)."]}}